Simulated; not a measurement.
{"formula": "Ga3AlP4", "space_group": "P-43m", "property": "a dopant's or impurity's charge states, levels and formation energy", "of": {"defect": "Si on Al's site"}, "series": ["Guests on Al's site in Ga3AlP4 (P-43m)", "Si on Al's site in different crystals"], "results": {"r²SCAN": {"method": {"name": "r²SCAN supercell at one k-point, searched from several starting structures in PBEsol, corrected for its size, and set against HSE06's band edges, with the energies of the states that are stable or nearly so from a larger supercell of 96 atoms", "program": "VASP 6.6.1 for the supercells and the alignment of the band edges, and our DFT code for the host's permittivities, gap in HSE06 and competing phases, with our own scripts for the search, the relaxations and the size correction", "known_error": "As it's run here, 16 levels of single donors were 0.12 eV from measured ones on average, or 39% of their mean depth. It gave no value for 4 more, which may be the harder ones. The tests of the method as it's run here weren't blind: the calculation, and our rules for which values count, were refined after results on those cases had been seen, though nothing was fitted to them. With earlier builds and no larger supercell, a blind test missed our pass mark on 20 donors, whose depths were 0.15 eV from measured ones on average (75% of the mean depth). Formation energies were checked only for 8 interstitial 3d metals in Si, and were 0.43 eV (16%) from measured ones on average, and mostly too low.", "formation_energies": "They are VASP's, all lowered by 0.01 eV, which is our DFT code's difference from it on single points at a charge of +1, each with its own elements. That is because VASP's PAW files here are lighter."}, "values": {"host_band_gap_in_HSE06_eV": 2.29, "stable_charges": [1, 0], "transition_levels": [{"charges": "+1/0", "rests_on": "a hydrogen-like model with r²SCAN's band mass", "above_valence_band_eV": 2.25, "below_conduction_band_eV": 0.04, "kind": "shallow donor"}], "formation_energy_with_fermi_level_at_valence_band_top_eV": {"+1": -1.03, "0": 1.22, "-1": 3.93}, "formation_energy_with_fermi_level_in_mid_gap_eV": 0.12, "growth_for_these_energies": {"favours_the_defect": "most", "chemical_potentials_from_elements_at_0_K_eV": {"Si": 0.0, "Al": -1.13}, "in_equilibrium_with": ["solid SiP from the Materials Project", "solid AlP from the Materials Project"]}}, "bader_charges": {"method": "Bader's partition of r²SCAN's density in our DFT code, on VASP's structures and spins, in units of e. They are usually much smaller than formal charges.", "by_the_cell's_charge": {"+1": {"guest": 2.03, "atom_that_it_replaces": 2.21, "nearest_neighbours": [{"element": "P", "count": 4, "mean_charge": -1.12, "in_the_perfect_crystal": -1.24}]}}}, "second_code": {"method": "Our DFT code repeated the stable states in r²SCAN as single points on VASP's structures and spins, with its own PAW files and its own energies of the elements. It then searched each for a lower electronic state, with the spin free and the atoms held. The structures, the band edges, any change in a larger supercell and any hydrogen-like estimate are taken from the first calculation, so those aren't checked.", "formation_energy_from_the_elements_in_mid_gap": {"VASP_eV": 1.25, "dft_eV": 1.25, "difference_as_percent": -0.5}, "search_by_charge": {"+1": "It found no state more than 0.05 eV lower."}}}, "HSE06": {"method": {"name": "HSE06 supercell at one k-point, with the atoms relaxed from where r²SCAN left them after a search in PBEsol, and corrected for its size, with r²SCAN's changes of energy in a larger supercell of 96 atoms", "program": "Our DFT code, after the semilocal runs in VASP 6.6.1, with our own scripts for the search, the relaxations and the size correction", "known_error": "As it's run here, 19 levels of single donors were 0.10 eV from measured ones on average, or 32% of their mean depth. It gave no value for 1 more, which may be the harder ones. The tests of the method as it's run here weren't blind: the calculation, and our rules for which values count, were refined after results on those cases had been seen, though nothing was fitted to them. With an earlier build of VASP, no larger supercell and the atoms held, a blind test missed our pass mark on 20 donors, whose depths were 0.13 eV from measured ones on average (59% of the mean depth)."}, "values": {"host_band_gap_eV": 2.29, "stable_charges": [1, 0], "transition_levels": [{"charges": "+1/0", "rests_on": "a hydrogen-like model with r²SCAN's band mass", "above_valence_band_eV": 2.25, "below_conduction_band_eV": 0.04, "kind": "shallow donor"}]}}, "DD-RSH-CAM": {"method": {"name": "DD-RSH-CAM supercell at one k-point, with the atoms relaxed from where r²SCAN left them after a search in PBEsol, and corrected for its size, with r²SCAN's changes of energy in a larger supercell of 96 atoms", "program": "Our DFT code, after the semilocal runs in VASP 6.6.1, with our own scripts for the search, the relaxations and the size correction", "known_error": "As it's run here, 20 levels of single donors were 0.15 eV from measured ones on average, or 50% of their mean depth, and mostly too deep. The tests of the method as it's run here weren't blind: the calculation, and our rules for which values count, were refined after results on those cases had been seen, though nothing was fitted to them. With an earlier build of VASP, no larger supercell and the atoms held, a blind test missed our pass mark on 17 donors, whose depths were 0.19 eV from measured ones on average (79% of the mean depth)."}, "values": {"host_band_gap_eV": 2.37, "stable_charges": [1, 0], "transition_levels": [{"charges": "+1/0", "rests_on": "a hydrogen-like model with r²SCAN's band mass", "above_valence_band_eV": 2.33, "below_conduction_band_eV": 0.04, "kind": "shallow donor"}]}}}, "agreement": "The functionals r²SCAN, HSE06 and DD-RSH-CAM agree that this defect can turn positive (a donor level), and that it is stable at a charge of +1 and 0. A level counts here however deep it is, and needn't dope the crystal. The one level that can be compared is (+1/0): r²SCAN, HSE06 and DD-RSH-CAM make it shallow by the same hydrogen-like model, and differ by under 1% of the gap. These results aren't independent: the hybrids start from r²SCAN's structures and spins, or from each other's, and try no other charge, and r²SCAN takes HSE06's band edges.", "formation_energy_from_the_elements_in_mid_gap": {"about": "The guest comes from its element at 0 K, and any atom that it replaces returns to its own, so no compound limits their chemical potentials. The Fermi level is in the middle of HSE06's gap, and each method has its own lowest charge there. The elements have r²SCAN's structures and magnetic orders in each method, but for weak moments and moves worth under 0.05 eV, and any change that r²SCAN found in a larger supercell is added in each. Unless it's noted otherwise, the r²SCAN and rev-vdW-DF2 values are VASP's, shifted by our DFT code's difference from it on single points in r²SCAN. The HSE06 value comes from the same code and supercells as its levels, with no dispersion forces. The rev-vdW-DF2 value comes from single points in VASP on r²SCAN's structures and spins, at each charge within 0.5 eV of the lowest in r²SCAN. HSE06's and rev-vdW-DF2's formation energies haven't been checked against measurements.", "r²SCAN": {"program": "VASP, shifted towards our DFT code", "charge": 1, "energy_eV": 1.25}, "HSE06": {"program": "our DFT code", "charge": 1, "energy_eV": 1.22, "by_charge_with_fermi_level_at_valence_band_top_eV": {"+1": 0.07}}, "rev-vdW-DF2": {"program": "VASP, shifted towards our DFT code", "charge": 1, "energy_eV": 1.18}, "agreement": {"on_the_sign": "they agree", "spread_eV": 0.07, "spread_as_percent_of_the_mean_size": 6}}, "explaining_quantities": {"about": "These are for the first supercell, and the charges that came out stable, except those whose energy is only an estimate. Each functional relaxes from the last one's structure, and stops once it's predicted to gain under 8 meV more (16 in r²SCAN, after its first step), so distances may be a few hundredths of an Å off its own minimum, or still the last one's. One k-point can split bonds that should be equal, by as much as 6% for a soft centre in a narrow gap, and so a splitting of that size doesn't show a real distortion. A guest's move off its site may be false too. Orbitals are Kohn–Sham ones at the supercell's one k-point, which misses the band edges, and count from that functional's own valence-band top with no correction for the cell's charge, so they aren't transition levels. The nearest atoms needn't all be bonded.", "host_band_edges_on_r²SCAN's_structure_with_the_mean_potentials_aligned": {"r²SCAN": {"valence_band_top_eV": 0.0, "conduction_band_bottom_eV": 1.89}, "HSE06": {"valence_band_top_eV": -0.26, "conduction_band_bottom_eV": 2.03}}, "host_static_permittivity_in_r²SCAN_principal_values": [10.9, 10.9, 10.9], "r²SCAN": {"moments_and_shares": "within VASP's atomic spheres", "nearest_atoms_of_the_replaced_atom_Å": {"P": [2.36, 2.36, 2.36, 2.36]}, "by_charge": {"+1": {"no_atom_moved_in_this_functional": true, "nearest_atoms_Å": {"P": [2.29, 2.29, 2.29, 2.29]}, "guest_off_its_site_Å": 0.01, "largest_move_of_a_host_atom_Å": 0.08, "the_cell's_moment_μB": 0, "highest_filled_orbital": {"eV": -0.68, "percent_on_the_guest": 0}, "lowest_empty_orbital": {"eV": 1.98, "percent_on_the_guest": 5}}}}, "HSE06": {"moments_and_shares": "Hirshfeld's and Voronoi's, in our DFT code", "nearest_atoms_of_the_replaced_atom_Å": {"P": [2.36, 2.36, 2.36, 2.36]}, "by_charge": {"+1": {"no_atom_moved_in_this_functional": true, "nearest_atoms_Å": {"P": [2.29, 2.29, 2.29, 2.29]}, "guest_off_its_site_Å": 0.01, "largest_move_of_a_host_atom_Å": 0.08, "the_cell's_moment_μB": 0, "highest_filled_orbital": {"eV": -0.72, "percent_on_the_guest": 0}, "lowest_empty_orbital": {"eV": 2.41, "percent_on_the_guest": 4}}}}, "DD-RSH-CAM": {"moments_and_shares": "Hirshfeld's and Voronoi's, in our DFT code", "nearest_atoms_of_the_replaced_atom_Å": {"P": [2.35, 2.35, 2.35, 2.35]}, "by_charge": {"+1": {"no_atom_moved_in_this_functional": true, "nearest_atoms_Å": {"P": [2.28, 2.28, 2.28, 2.28]}, "guest_off_its_site_Å": 0.01, "largest_move_of_a_host_atom_Å": 0.08, "the_cell's_moment_μB": 0, "highest_filled_orbital": {"eV": -0.7, "percent_on_the_guest": 0}, "lowest_empty_orbital": {"eV": 2.52, "percent_on_the_guest": 4}}}}}, "structure": {"host": {"relaxed_in": "r²SCAN", "relaxed_by": "our DFT code", "cell": {"a": 5.459}, "sites": [["Ga", "3c", 0, 0.5, 0.5], ["Al", "1a", 0, 0, 0], ["P", "4e", 0.25, 0.25, 0.25]], "starting_structure": "an ordered model of a disordered alloy, made by putting other elements into a structure from the Materials Project or the Crystallography Open Database and relaxing it with the learned potential PET-OMat"}, "defect_in_r²SCAN": {"supercell_vectors_Å": [[-5.459, -5.459, 5.459], [-5.459, 5.459, 5.459], [-5.459, 0.0, -10.919]], "the_16_nearest_atoms_from_the_guest_by_charge_Å": {"+1": [["P", -1.33, -1.32, 1.32], ["P", 1.32, 1.32, 1.32], ["P", -1.33, 1.32, -1.32], ["P", 1.33, -1.32, -1.32], ["Ga", 0.03, -2.71, 2.72], ["Ga", -0.03, -2.71, -2.72], ["Ga", 2.72, -2.72, 0.04], ["Ga", -2.72, -2.72, -0.04], ["Ga", -0.03, 2.72, 2.73], ["Ga", 0.02, 2.72, -2.73], ["Ga", 2.73, 2.72, -0.03], ["Ga", 2.73, -0.03, 2.72], ["Ga", -2.73, 2.72, 0.03], ["Ga", -2.73, -0.03, -2.72], ["Ga", -2.73, 0.03, 2.73], ["Ga", 2.72, 0.03, -2.73]]}}}, "notes": {"on all the methods": ["Charges from +1 to −1 were calculated, in a supercell of 48 atoms whose images lie 9.5 Å apart. There, at one mean-value k-point, away from Γ, VASP relaxed 28 defect structures with PBEsol, and then, with r²SCAN, the best at each charge that the defect held. A relaxation stops, often at its first step in the second functional, once it is predicted to gain under 4 meV more in the first or 8 meV in the second (16 after its first step), and that gain is counted. One that runs out of steps may have up to 50 meV left. The size correction (after Kumagai and Oba) uses a static permittivity of 10.9. Of the structures in PBEsol, 16 began from random distortions, at charges of +1 and −1, and twelve of these came to no usable end. Where PBEsol left other forms near the best there, the lowest few were relaxed in r²SCAN too. Last, two in PBEsol began from the best structure of a nearby charge. That stage found no clearly lower state that is counted.", "At a charge of −1 the extra electrons spread widely from each of the search's usual starting structures that settled in PBEsol, whose conduction band lies too low. So three distorted starting structures were relaxed again at a k-point where that band lies 0.43 eV higher. The lowest structure that kept those electrons localised was relaxed in r²SCAN at the usual k-point, and kept them there too.", "Only the nearest neighbours are listed, so longer bonds may be left out.", "Every value leaves out spin–orbit coupling, which in r²SCAN narrows the host's gap by 0.02 eV (1%).", "The host was relaxed with its symmetry kept. On a coarser k-mesh that both codes took, VASP's gap with the supercell's PAW files differs from our DFT code's in HSE06 by +0.000 eV (+0.0%), and in DD-RSH-CAM by +0.007 eV (+0.3%).", "DD-RSH-CAM's share of exact exchange comes from the electronic permittivity in r²SCAN, and wasn't made self-consistent. Fitted to the screening in the random-phase approximation on r²SCAN's bands, its inverse range is 1.25 Å⁻¹.", "The search can still miss a lower structure. In 91 settled defects of a random sample, twelve further random starting structures at each charge that they held lowered the least energy at some Fermi level by over 0.1 eV in 11, in r²SCAN's first supercell. The median of those falls was 0.4 eV (17% of the gap), and the largest 1.9 eV. Counting unstable charges too, 27 of 424 states fell by over 0.1 eV. This record's values include no such further random structures.", "To scale any error here, 0.1 eV is 4.4% of this crystal's gap in HSE06. The tests and other runs of ours that the methods' notes cite mostly used earlier builds of the programs."], "on r²SCAN": ["Aligned by the mean electrostatic potential, HSE06's valence-band top lies 0.26 eV below r²SCAN's, and its conduction-band bottom 0.14 eV above r²SCAN's, whose gap is 1.89 eV with the supercell's settings. Unless it is said below, a deep level stays put while those edges move, so its depth changes by that edge's shift.", "With r²SCAN, VASP also relaxed the states that are stable or nearly so in a larger supercell, of 96 atoms whose images lie 13.4 Å apart, and corrected them likewise. That changed their energies by +0.02 eV at +1. The results include those changes, while the structures are the first cell's. Any other charge takes the change of the nearest one that was repeated. Counting from the valence-band top, the first cell alone gave (+1/0) shallow, about 0.04 eV from the conduction-band bottom by a hydrogen-like model.", "The level (+1/0) is shallow: no deeper state of its electron was found by a search that began in PBEsol, and a hydrogen-like model with a calculated band mass of 0.35 free-electron masses binds it by roughly 0.04 eV. No negative state was found to be stable in the gap (though the crossing (+1/−1) lies only 0.19 eV inside the conduction band).", "At a charge of +1, it has 4 P at 2.29 Å, where Al had 4 P at 2.36 Å.", "At a charge of −1 it or the atoms near it can rearrange, but the best such structure that was found misses being stable by 0.43 eV where it comes nearest: it has 3 P at 2.28 Å, where Al had 4 P at 2.36 Å (of which 1 P is now 3.39 Å away), and lies 1.2 Å off the site.", "These energies put the crystal 3 meV per atom above its competing phases of other formulas, which is within the functional's error, so it is taken as level with them, which narrows the chemical potentials' range or fixes them.", "With the Fermi level less than 1.03 eV above the valence-band top its energy is below zero, so it would form until it had pushed the Fermi level back.", "The chemical potentials rest on energies at 0 K in r²SCAN, by our DFT code, of the elements, the host and any competing phases, each relaxed within its symmetry and searched for lower magnetic states in small cells. Those phases were picked from lists of known and predicted crystals by earlier calculations and learned potentials' estimates, so one may have been missed. Unmeasured cells that seem to be only the host with a little of the guest weren't counted.", "The formation energy depends only on the difference between the two chemical potentials, and other pairs may give the same."], "on HSE06": ["Our DFT code then relaxed the perfect cell and three of the defect's structures in HSE06, on the same lattice. The perfect cell's atoms hardly moved. The valence-band top and the gap of 2.29 eV are HSE06's by our DFT code for the crystal's own cell, whose atoms were relaxed likewise, but on a k-mesh and with its symmetry kept. That hardly changed the gap.", "At each structure's end our DFT code searched for a lower electronic state, with the net spin free. The atoms were held in that search, so it can miss a state that is lower only once they have moved. For the states that count it found none more than 0.03 eV lower.", "With r²SCAN, VASP also relaxed the states that are stable or nearly so in a larger supercell, of 96 atoms whose images lie 13.4 Å apart, and corrected them likewise. That changed their energies by +0.02 eV at +1. HSE06 wasn't run in that cell, and its energies at those charges are given the same changes. Any other charge takes the change of the nearest one that was repeated.", "As the Fermi level rises through the gap, the defect's charge goes from +1 to 0. (+1/0) is shallow: no deeper state of its electron was found, and a hydrogen-like model with a calculated band mass of 0.35 free-electron masses binds it by roughly 0.04 eV. No negative state was found to be stable in the gap (though the crossing (+1/−1) lies only 0.21 eV inside the conduction band).", "Counting from the valence-band top, the study from r²SCAN's energies, in the same gap, has (+1/0) shallow, about 0.04 eV from the conduction-band bottom by a hydrogen-like model.", "At a charge of +1, it has 4 P at 2.29 Å, where Al had 4 P at 2.36 Å.", "At a charge of −1 it can rearrange, but the best such structure that was found misses being stable by 0.45 eV where it comes nearest: it has 3 P at 2.28 Å, where Al had 4 P at 2.36 Å (of which 1 P is now 3.37 Å away), and lies 1.2 Å off the site.", "In HSE06 some of the charge is in a band at a charge of 0, so that state is left out.", "The defect's own relaxation in HSE06 gained 0.00 eV at +1 and 0.01 eV at −1.", "These further numbers aren't settled. A state at a charge of 0 isn't counted, since some of the charge is in a band. If it is counted, then by HSE06's own states, at +1, 0 and −1, (+1/0) lies 0.14 eV below the conduction-band bottom. The energy of so spread an electron depends on the cell. At its one k-point, the perfect crystal's lowest empty level lies 0.25 eV above the conduction-band bottom, and the electron gains up to 0.13 eV by exchange with itself.", "A shallow level's depth isn't the hybrid's own, since the model takes the mass and permittivity that the study in r²SCAN used."], "on DD-RSH-CAM": ["Our DFT code then relaxed the perfect cell and three of the defect's structures in DD-RSH-CAM, on the same lattice. The perfect cell's atoms moved by up to 0.01 Å, which gained 0.01 eV, and the defect's structures were given the same moves beforehand. The valence-band top and the gap of 2.38 eV are DD-RSH-CAM's by our DFT code for the crystal's own cell, whose atoms were relaxed likewise, but on a k-mesh and with its symmetry kept. That widened the gap by 0.01 eV. DD-RSH-CAM's share of exact exchange falls from 100% at short range to 11% at long range, which is the inverse of the crystal's electronic permittivity, and is half way between at 0.4 Å.", "At each structure's end our DFT code searched for a lower electronic state, with the net spin free. The atoms were held in that search, so it can miss a state that is lower only once they have moved. For the states that count it found none more than 0.03 eV lower.", "With r²SCAN, VASP also relaxed the states that are stable or nearly so in a larger supercell, of 96 atoms whose images lie 13.4 Å apart, and corrected them likewise. That changed their energies by +0.02 eV at +1. DD-RSH-CAM wasn't run in that cell, and its energies at those charges are given the same changes. Any other charge takes the change of the nearest one that was repeated.", "As the Fermi level rises through the gap, the defect's charge goes from +1 to 0. (+1/0) is shallow: no deeper state of its electron was found, and a hydrogen-like model with a calculated band mass of 0.35 free-electron masses binds it by roughly 0.04 eV. No negative state was found to be stable in the gap (though the crossing (+1/−1) lies only 0.17 eV inside the conduction band).", "Counting from the valence-band top, the study from r²SCAN's energies, in HSE06's gap of 2.3 eV, has (+1/0) shallow, about 0.04 eV from the conduction-band bottom by a hydrogen-like model.", "At a charge of +1, it has 4 P at 2.28 Å, where Al had 4 P at 2.35 Å.", "At a charge of −1 it can rearrange, but the best such structure that was found misses being stable by 0.38 eV where it comes nearest: it has 3 P at 2.27 Å, where Al had 4 P at 2.35 Å (of which 1 P is now 3.33 Å away), and lies 1.2 Å off the site.", "In DD-RSH-CAM some of the charge is in a band at a charge of 0, so that state is left out.", "The defect's own relaxation in DD-RSH-CAM gained 0.00 eV at +1 and 0.01 eV at −1.", "These further numbers aren't settled. A state at a charge of 0 isn't counted, since some of the charge is in a band. If it is counted, then by DD-RSH-CAM's own states, at +1, 0 and −1, (+1/0) lies 0.20 eV below the conduction-band bottom. The energy of so spread an electron depends on the cell. At its one k-point, the perfect crystal's lowest empty level lies 0.27 eV above the conduction-band bottom, and the electron gains up to 0.21 eV by exchange with itself.", "A shallow level's depth isn't the hybrid's own, since the model takes the mass and permittivity that the study in r²SCAN used."]}, "run_times": ["HSE06 single point, with a search for lower states, in our DFT code (48 atoms): 96 s on 8 vCPUs (AMD EPYC).", "HSE06 relaxation, with a search for lower states, in our DFT code, 4 runs (48 atoms): 35 to 218 s each on 8 vCPUs (AMD EPYC, Intel Xeon).", "HSE06 band edges of the host in our DFT code (8 atoms): 6 s on 16 vCPUs (AMD EPYC).", "HSE06 relaxation of the host's own cell in our DFT code (8 atoms): 9 s on 8 vCPUs (AMD EPYC).", "HSE06 band edges of the host in our DFT code (8 atoms): 7 s on 8 vCPUs (AMD EPYC).", "DD-RSH-CAM single point, with a search for lower states, in our DFT code (48 atoms): 88 s on 8 vCPUs (AMD EPYC).", "DD-RSH-CAM relaxation, with a search for lower states, in our DFT code, 4 runs (48 atoms): 55 to 183 s each on 8 vCPUs (AMD EPYC, Intel Xeon).", "DD-RSH-CAM band edges of the host in our DFT code (8 atoms): 7 s on 16 vCPUs (AMD EPYC).", "DD-RSH-CAM relaxation of the host's own cell in our DFT code (8 atoms): 35 s on 8 vCPUs (Intel Xeon).", "DD-RSH-CAM band edges of the host in our DFT code (8 atoms): 15 s on 8 vCPUs (AMD EPYC).", "HSE06 single point of a reference in our DFT code, 2 runs (1 to 2 atoms): 7 to 11 s each on 8 vCPUs (AMD EPYC).", "r²SCAN single point, with a search for lower states, in our DFT code, 2 runs (48 atoms): 33 to 35 s each on 8 vCPUs (AMD EPYC, Intel Xeon).", "r²SCAN single point of a reference in our DFT code, 2 runs (1 to 2 atoms): 2 to 7 s each on 8 vCPUs (AMD EPYC, Intel Xeon)."]}